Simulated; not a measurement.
{"formula": "Sb2Te3", "space_group": "R-3m", "property": "an insulator's quasiparticle gap, as photoemission measures it", "method": {"name": "G₀W₀, starting from the crystal as relaxed in r²SCAN+rVV10", "program": "dft", "settings": {"start": "HSE06"}, "as_run": ["G₀W₀ from HSE06, by the DFT code, on the structure that r²SCAN+rVV10 relaxed in the DFT code, with the screening's full dependence on frequency and without spin–orbit coupling or phonons."], "by_quantity": ["band gap, least direct gap: G₀W₀ from HSE06"], "in_general": "One step of many-body perturbation theory corrects a starting functional's band edges for screened exchange and correlation. Excitons, phonons and spin–orbit coupling, which usually lower absorption edges, are left out. Started from r²SCAN it averaged 0.1 eV above 24 simple solids' measured gaps, and started from HSE06 0.3, scattering by 0.2. From r²SCAN, shallow filled d levels left gaps too narrow, by 1.4 eV in CuCl and 0.5 in ZnO, probably partly because our basis is incomplete. The DFT code calculates the quasiparticle levels. Our own scripts extrapolate them in plane waves and k-points, interpolate the corrections onto the crystal's denser bands, and for heavy atoms may estimate spin–orbit coupling from its effect in r²SCAN."}, "notes": ["G₀W₀ from HSE06, by the DFT code, on the structure that r²SCAN+rVV10 relaxed in the DFT code, with the screening's full dependence on frequency and without spin–orbit coupling or phonons."], "caution": "Some of these results are doubtful; see the notes after them.", "values": {"band_gap_by_G₀W₀_from_HSE06_in_eV": 0.5, "least_direct_gap_by_G₀W₀_from_HSE06_in_eV": 0.5, "excess_of_the_least_direct_gap_over_the_band_gap_by_G₀W₀_from_HSE06_in_eV": 0}, "structure": {"cell": {"a": 4.284, "c": 31}, "sites": [["Sb", "6c", 0, 0, 0.3971], ["Te", "3a", 0, 0, 0], ["Te", "6c", 0, 0, 0.2148]], "relaxed_in": "r²SCAN+rVV10", "starting_structure": "a measured one from the Crystallography Open Database"}, "notes_on_the_results": {"notes": ["Band gap by G₀W₀: 0.50 eV, direct, at Γ.", "In HSE06, G₀W₀'s two edge states lie 0.43 eV apart. With bare exact exchange in place of HSE06's exchange and correlation they would lie 3.5 eV apart, so screening takes back 3.0 eV. The quasiparticles' weights Z are 0.77 at the top and 0.78 at the bottom.", "Convergence: 100 k-points, with the screening and the empty bands cut off at 100 eV, give an unconverged 0.41 eV. Extrapolating the mesh, from 50 and 100 points, changes that by 0.00 eV. Extrapolating the basis, by runs with harder PAW files and cutoffs of up to 260 eV on a coarser mesh, and by a remainder that is fitted to higher cutoffs in small cells, changes it by +0.09 eV. The numerical error is about ±0.05 eV, mostly from the basis.", "Spin–orbit coupling on Sb and Te can narrow the gap by tenths of an eV or more where their p or d states form a band edge, above all a degenerate one. It leaves r²SCAN with a least direct gap of 0.11 eV, too narrow to rule out an inversion of the bands, so its effect isn't estimated."], "on_the_method": {"caveats": ["Spin–orbit coupling on Sb and Te can narrow the gap by tenths of an eV or more where their p or d states form a band edge, above all a degenerate one. It leaves r²SCAN with a least direct gap of 0.11 eV, too narrow to rule out an inversion of the bands, so its effect isn't estimated.", "The numerical error is about ±0.05 eV, mostly from the basis."], "uncertainty_of_the_calculation": {"band gap": "0.05 eV"}}}, "run_times": {"this_calculation": ["G₀W₀@HSE06 quasiparticle energies with their ground state, 5 runs (5 atoms): from 49 s (4 k-points, 446 bands, 105 eV screening cutoff) to 7.2 min (100 k-points, 412 bands, 100 eV screening cutoff) on 16 vCPUs (Intel Xeon), summing to 23 min.", "G₀W₀@HSE06 quasiparticle energies with their ground state (5 atoms, 4 k-points, 412 bands, 100 eV screening cutoff): 56 s on 4 vCPUs (Intel Xeon).", "r²SCAN+rVV10 single point with band energies (5 atoms, 169 k-points, bands at 16 k-points): 8 s on 4 vCPUs (Intel Xeon).", "r²SCAN single point, 2 runs (5 atoms): 2 s (64 k-points) and 6 s (338 k-points) on 4 vCPUs (Intel Xeon).", "r²SCAN single point with band energies, 6 runs (5 atoms): from 4 s (169 k-points, bands at 2 k-points) to 12 s (169 k-points, bands at 88 k-points) on 4 vCPUs (Intel Xeon), summing to 39 s.", "r²SCAN+SOC single point with band energies (5 atoms, 100 k-points, with a search for the band edges over many further k-points): 53 s on 16 vCPUs (Intel Xeon).", "r²SCAN+SOC single point with band energies (5 atoms, 100 k-points, bands at 9 k-points): 23 s on 4 vCPUs (Intel Xeon).", "Together these used 6.5 vCPU-hours."]}}